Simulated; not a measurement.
{"formula": "Ba2Cu2O3", "space_group": "C2/m", "property": "large polarons", "method": {"name": "r²SCAN, by Fröhlich's model and Feynman's solution of it, from the band masses, the Born charges and the vibrations at Γ", "program": "dft", "known_error": "In our tests on six simple semiconductors and halides, the electrons' coupling lay within 20% of the value that follows from measurements in five (listed by Devreese, arXiv:cond-mat/0004497) and was half of it in CuCl (whose measured phonon we took from memory), and holes, edges of d or f bands and compounds of Pb, Bi or Po weren't tested."}, "notes": ["Masses are in electron masses, at the polar phonons' energy from each band edge, and α is the Fröhlich coupling. The model leaves out short-range forces, which can trap a carrier whatever its α.", "Here k is in the reciprocal vectors of the cell that is given.", "The remaining notes are on the crystal's structure and ground state.", "r²SCAN binds monovalent Cu in oxides too weakly against divalent Cu and the metal, by about 0.1 eV for each Cu atom in our test against measurement. So it makes Cu₂O unstable against CuO and Cu, though the real one is stable.", "r²SCAN puts Cu's and Ag's filled d levels too high, so such a compound's gap is typically 0.8 to 1.5 eV too narrow, and can close."], "structure": {"cell": {"a": 13.34, "b": 4.073, "c": 5.584, "beta": 103.07}, "sites": [["Ba", "4i", 0.3659, 0, 0.7061], ["Cu", "4i", 0.0839, 0, 0.7866], ["O", "2a", 0, 0, 0], ["O", "4i", 0.17, 0, 0.59]], "relaxed_in": "r²SCAN", "starting_structure": "a calculated one from the Alexandria database"}, "values": {"electron_frohlich_coupling": 2.92, "electron_polaron_binding_meV": 99, "electron_polaron_mass_m_e": 1.8, "hole_frohlich_coupling": null, "hole_polaron_binding_meV": null, "hole_polaron_mass_m_e": null, "mean_longitudinal_polar_phonon_meV": 33}, "ground_state": {"method": "r²SCAN", "program": "dft", "energy_above_hull_meV_per_atom": 41, "magnetic_order": "none"}, "notes_on_the_results": {"notes": ["ε∞ is 4.21 and ε₀ is 9.97, and 1/ε∞ − 1/ε₀, as a mean over directions, is 0.137. The longitudinal polar modes that screen most lie between 16 and 82 meV. One mean stands for them only roughly.", "Electrons, at Γ: the conductivity mass is 0.94, and α uses ⟨√m⟩² = 1.0. Summed over the polar modes, α is 2.92, and with a mean phonon of 33 meV the length √(ħ/2mω) is 10.8 Å. The polaron is bound by 99.4 meV, and its mass is 1.8.", "Holes, at the zone-boundary point k = (1, 0, −0.5): the conductivity mass is 5.1, and α uses ⟨√m⟩² = 8.8, over 2 bands. Summed over the polar modes, α is 8.73, and with a mean phonon of 33 meV the length √(ħ/2mω) is 3.7 Å. The polaron is bound by 358 meV, and its mass is 3200. With the band's anisotropy, the coupling is taken to add to the polaron's mass as α = 14.21 would in a round band. The bands' mixing, which is left out, would make the polaron heavier. By direction and band, the masses run from about 1.5 to 72 or more, so one mass stands for them only roughly. The polaron's binding and mass are unsure, since so strongly coupled a carrier may well trap itself and hop, which a large polaron's model doesn't describe. None of these numbers for the holes counts as a value, since in r²SCAN another valley at the zone-boundary point k = (0.5, 0.5, 0), or a flat stretch of the band, lies within 0.05 eV of their edge, and the model leaves that out."]}, "run_times": {"this_property": ["r²SCAN DFPT Γ-point phonons, permittivity and Born charges with their ground state (7 atoms, 120 k-points, further k-points of its own for the field's response): 21 s on 16 vCPUs (AMD EPYC).", "r²SCAN single point with band energies, 6 runs (7 atoms, 72 k-points): from 9 s (bands at 32 k-points) to 37 s (bands at 105 k-points) on 4 vCPUs, summing to 1.7 min.", "Together these used 12 vCPU-minutes."]}}